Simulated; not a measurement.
{"formula": "HfZrRh", "space_group": "P4/mmm", "property": "Bader charges", "method": {"name": "r²SCAN, with Bader's analysis of the density", "program": "our DFT code", "known_error": "In our tests on over 100 crystals, our DFT code's and VASP's mean charges of an element differed by 0.01 e in the median, and by about 0.3 e at most, in perchlorates, where our DFT code's match a calculation with all the electrons."}, "notes": ["Sites are numbered by element in the order of the structure's list, and are given only where an element's atoms differ by 0.05 e or more.", "A Bader charge is not an oxidation state: in a salt it's usually smaller, and in an alloy it also counts how the atoms share the space.", "Our own script averages the atoms' charges, and gives any maximum of the density on a bond between two like atoms of a non-metal or metalloid to those atoms.", "Electrons between the atoms, as in an electride, count as an atom's unless the density has a maximum there.", "The values leave out spin–orbit coupling."], "caution": "The crystal's structure or ground state is in some doubt; see the notes after the results.", "structure": {"cell": {"a": 3.275, "c": 10.584}, "sites": [["Hf", "2g", 0, 0, 0.3469], ["Zr", "2h", 0.5, 0.5, 0.1565], ["Rh", "1a", 0, 0, 0], ["Rh", "1d", 0.5, 0.5, 0.5]], "relaxed_in": "r²SCAN", "starting_structure": "a calculated one from the Open Quantum Materials Database"}, "values": {"mean_charges_e": {"Hf": 0.82, "Zr": 1.01, "Rh": -1.64}, "charges_of_unlike_sites_e": {"Rh1": -1.6, "Rh2": -1.68}, "mean_basin_volumes_Å3": {"Hf": 17.2, "Zr": 16.1, "Rh": 22.5}, "electrons_outside_the_atoms_per_formula_unit": 0.19}, "ground_state": {"method": "r²SCAN", "program": "our DFT code", "energy_above_hull_meV_per_atom": 15, "magnetic_order": "none"}, "notes_on_the_results": {"notes": ["The density has maxima away from the nuclei, whose 0.19 electrons per formula unit belong to no atom.", "The remaining notes are on the crystal's structure and ground state.", "Another structure of this formula, one built by analogy with a form of HfZrIr, in space group Pnma, lies 10 meV per atom below the crystal."]}, "run_times": {"this_property": ["Our DFT code, r²SCAN single point with Bader charges (6 atoms, 726 k-points): 48 s on 4 vCPUs (Intel Xeon)."]}}